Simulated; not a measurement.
{"formula": "KYb(BH4)4", "space_group": "C2/c", "property": "electric field gradients and quadrupole couplings", "method": {"name": "r²SCAN", "program": "dft", "known_error": "In our tests on 74 crystals, none a known magnet or with a U, 83 quadrupole couplings lay typically 10% from the measured ones, but small ones can be far off, and in four salts with nearly degenerate d orbitals Fe's Mössbauer splittings were mostly 1.6 to 3 times too large."}, "notes": ["The gradients are for atoms at rest. Vzz is the tensor's principal value of largest size. A coupling is the size of eQVzz/h, for the isotope's tabulated quadrupole moment Q (Stone, IAEA, INDC(NDS)-0833, 2021). A site's number counts its element's sites in the structure's order.", "Spin–orbit coupling is left out, which can move the gradients at and beside Yb. In our tests it moved some heavy elements' by next to nothing, and Bi's in Bi₂Se₃ by over half.", "The gradients are those of the magnetic state, whose order, uneven filling of the orbitals or slight distortion can give a site a gradient or an asymmetry that the structure's symmetry forbids. Where it makes a site's atoms differ, the largest is given. An NQR line leaves out the hyperfine field of that order, which would split it.", "Our tests had no ²H.", "The remaining notes are on the crystal's structure and ground state.", "r²SCAN binds trivalent Yb too weakly, by about 0.6 eV for each Yb atom beyond its usual error, and divalent YbCl₂ by 0.4, in our tests against measurement. It also puts Yb's filled 4f levels too high, which narrows the gap of a compound of divalent Yb or closes it.", "Beside the open 4f shell of trivalent Ce, Eu or Yb, the gap in r²SCAN usually opens at the 4f levels, and was 4 to 8 times too narrow in our tests on five oxides.", "With spin–orbit coupling a gap in r²SCAN is usually too narrow, so it needn't be nearer the real one than the gap without.", "r²SCAN can choose the wrong magnetic order, or give one to a crystal that really has none."], "caution": "The crystal's structure or ground state is in some doubt; see the notes after the results.", "structure": {"cell": {"a": 8.298, "b": 12.412, "c": 9.612, "beta": 90.37}, "sites": [["K", "4a", 0, 0, 0], ["Yb", "4e", 0, 0.3659, 0.25], ["B", "8f", 0.0009, 0.2575, 0.0416], ["B", "8f", 0.237, 0.4817, 0.2508], ["H", "8f", 0.0053, 0.2087, 0.9344], ["H", "8f", 0.0201, 0.3545, 0.4807], ["H", "8f", 0.1084, 0.2283, 0.3805], ["H", "8f", 0.1285, 0.2509, 0.1086], ["H", "8f", 0.1407, 0.4905, 0.8403], ["H", "8f", 0.1468, 0.0391, 0.249], ["H", "8f", 0.1662, 0.4844, 0.1378], ["H", "8f", 0.2278, 0.1137, 0.7278]], "relaxed_in": "r²SCAN", "starting_structure": "a measured one from the Crystallography Open Database"}, "values": {"sites": {"K": {"Vzz_1e21_V_per_m2": 0.95, "asymmetry": 0.15, "isotope": "39K", "quadrupole_coupling_size_MHz": 1.39, "highest_NQR_line_MHz": 0.696}, "Yb": {"Vzz_1e21_V_per_m2": null}, "B1": {"Vzz_1e21_V_per_m2": -0.82, "asymmetry": 0.29, "Vzz_axis": "towards a neighbouring H", "isotope": "11B", "quadrupole_coupling_size_MHz": 0.807, "highest_NQR_line_MHz": 0.409}, "B2": {"Vzz_1e21_V_per_m2": -0.61, "asymmetry": 0.39, "Vzz_axis": "towards a neighbouring H", "isotope": "11B", "quadrupole_coupling_size_MHz": 0.6, "highest_NQR_line_MHz": 0.308}, "H1": {"Vzz_1e21_V_per_m2": 2.0, "asymmetry": 0.05, "isotope": "2H", "quadrupole_coupling_size_MHz": 0.138, "highest_NQR_line_MHz": 0.105}, "H2": {"Vzz_1e21_V_per_m2": 1.61, "asymmetry": 0.23, "isotope": "2H", "quadrupole_coupling_size_MHz": 0.111, "highest_NQR_line_MHz": 0.09}, "H3": {"Vzz_1e21_V_per_m2": 1.6, "asymmetry": 0.2, "isotope": "2H", "quadrupole_coupling_size_MHz": 0.111, "highest_NQR_line_MHz": 0.089}, "H4": {"Vzz_1e21_V_per_m2": 1.57, "asymmetry": 0.23, "isotope": "2H", "quadrupole_coupling_size_MHz": 0.109, "highest_NQR_line_MHz": 0.088}, "H5": {"Vzz_1e21_V_per_m2": 1.65, "asymmetry": 0.19, "isotope": "2H", "quadrupole_coupling_size_MHz": 0.114, "highest_NQR_line_MHz": 0.091}, "H6": {"Vzz_1e21_V_per_m2": 1.97, "asymmetry": 0.06, "isotope": "2H", "quadrupole_coupling_size_MHz": 0.136, "highest_NQR_line_MHz": 0.104}, "H7": {"Vzz_1e21_V_per_m2": 1.62, "asymmetry": 0.22, "isotope": "2H", "quadrupole_coupling_size_MHz": 0.112, "highest_NQR_line_MHz": 0.09}, "H8": {"Vzz_1e21_V_per_m2": 1.57, "asymmetry": 0.22, "isotope": "2H", "quadrupole_coupling_size_MHz": 0.109, "highest_NQR_line_MHz": 0.088}}}, "ground_state": {"method": "r²SCAN", "program": "dft", "energy_above_hull_meV_per_atom": 31, "magnetic_order": "antiferromagnetic", "kind_of_order_is_decided_in_this_method": false}, "notes_on_the_results": {"notes": ["In 10²¹ V/m², Vzz comes out as +3.46 (asymmetry 0.30) at Yb. That isn't given as a value, since the f shell may be partly filled, and this calculation can't be relied on for which of its orbitals are filled.", "By Löwdin's projections, B1's p orbital along the axis of Vzz holds 1.05 electrons, and the two across it 0.84 each on average; B2's p orbital along the axis of Vzz holds 1.04 electrons, and the two across it 0.87 each on average. These counts move charge from anions to cations, so they compare only between sites with like neighbours, and to about 0.03 electron. In our tests such counts followed large changes of a gradient, but not always those of about 10%.", "The remaining notes are on the crystal's structure and ground state.", "The crystal's relaxation began in space group Cmcm with 44 atoms in the primitive cell, and didn't keep that symmetry.", "The magnetic order is undecided, since the lowest states are too close to rank with confidence.", "The gap depends on the order: in r²SCAN and on the same k-points, another state, with a net moment of 1.0 μB per formula unit, has a gap that is 0.06 eV narrower."]}, "run_times": {"this_property": ["r²SCAN single point with electric field gradients (88 atoms, 45 k-points, spin-polarised): 6.2 min on 16 vCPUs (AMD EPYC).", "r²SCAN single point (88 atoms, 45 k-points, spin-polarised): 7.9 min on 16 vCPUs (AMD EPYC).", "Together these used 3.8 vCPU-hours."]}}